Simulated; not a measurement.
{"formula": "Ca12Rh5", "space_group": "I4/m", "property": "orbital make-up of the electronic states", "method": {"name": "r²SCAN, with Löwdin's projections of the states", "program": "our DFT code", "known_error": "In our tests on 61 crystals, our DFT code and VASP agreed within 0.05 eV on a centre and 1 point on a share nine times in ten, but another choice of orbitals often changes a share by 10 to 60% of itself, and typically moves a centre by 0.1 eV, or by 0.3 for an early metal's d and 0.7 for a metal's p."}, "notes": ["Our DFT code projects the states on free atoms' orbitals, made orthogonal by Löwdin's method, and our own script averages over energy, so counts and shares are approximate.", "A shell's centre is the mean energy of the middle 80% of its filled states, over all its element's atoms, and its marks are the means around their 10% and 90% points. Its count includes its share of the bonds, so a formally empty shell has one too.", "Energies are from the Fermi level, and states are counted down to −12 eV. A shell may have gaps between its marks, so its centre is a mean and needn't be a level. Weight in a distant band can pull a mark far out, and the centre too.", "Densities of states are of both spins, and are converged to about 5%, except beside narrow peaks and in dips. Those at the Fermi level are averaged over about 0.1 eV, so beside a steep edge they take in its tail.", "The rest of the states lies in shells that aren't named, such as most elements' outer s, or in no orbital, as between the atoms. Most metals' empty p shells aren't projected on, so their neighbours' counts and shares take in part of that weight.", "The empty d shell of Ca is projected on for the shares, and not for the counts.", "The d shell of Ca is wide enough to take in part of the neighbours' states, so its weight at the Fermi level can be too high."], "values": {"filled_shells": {"Rh 4d": {"electrons_per_atom": 9.1, "centre_eV": -1.62, "lower_mark_eV": -2.0, "upper_mark_eV": -1.3}}, "states_at_the_fermi_level_per_eV_per_atom": 0.33, "mean_states_per_eV_per_atom_in_ranges_from_the_fermi_level": {"−1.5 to 0 eV": 0.91, "−0.3 to 0 eV": 0.37, "0 to 0.3 eV": 0.38, "0 to 1.5 eV": 0.7}, "shares_at_the_fermi_level_percent": {"Ca 3d": 54, "Rh 4d": 12, "the rest": 34}, "states_at_the_fermi_level_per_eV_per_atom_of_its_element": {"Ca 3d": 0.25, "Rh 4d": 0.14}}, "structure": {"cell": {"a": 11.578, "c": 6.68}, "sites": [["Ca", "8h", 0.0582, 0.3756, 0], ["Ca", "16i", 0.1126, 0.822, 0.2531], ["Rh", "2a", 0, 0, 0], ["Rh", "8h", 0.193, 0.5965, 0]], "relaxed_in": "r²SCAN", "starting_structure": "a calculated one from the Open Quantum Materials Database"}, "ground_state": {"method": "r²SCAN", "program": "our DFT code", "energy_above_hull_meV_per_atom": 69, "magnetic_order": "none"}, "notes_on_the_results": {"notes": ["Within 1.5 eV of the Fermi level the density of states, per eV and atom and averaged over about 0.1 eV, is highest (3.83) at the lower end of that range. Within 1.5 eV of the Fermi level it is lowest (0.19) at −1.05 eV."]}, "run_times": {"this_property": ["Our DFT code, r²SCAN single point with density of states, 2 runs (17 atoms, 6×6×6 k-mesh, 12×12×12 k-mesh for the density of states): 2.3 to 2.4 min each on 16 vCPUs (Intel Xeon).", "Of these, the runs added for the analysis of the shells (methods run: r²SCAN) used 38 vCPU-minutes.", "Of these, the runs added for the analysis of the Fermi level (methods run: r²SCAN) used 37 vCPU-minutes.", "A calculation may also rest on runs that weren't added for it."]}}